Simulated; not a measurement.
{"formula": "V5O12", "space_group": "P2_1/c", "property": "magnetic ground state among collinear orders", "method": {"name": "r²SCAN+U (U = 1 eV on V)", "program": "dft", "known_error": "On oxides and halides with a U in our tests, it told rightly whether a magnet has a net moment or is an antiferromagnet in 158 of 184, missed measured ordered moments by 0.3 μB on average, and gave an order to 10 of 11 that really have none. Its competing phases and elements may have used one too. Put on one zero, their energies agreed within 0.13 meV per atom in nine of ten, but about one magnetic run in fifty ended in another state."}, "notes": ["The moments are spins alone, and a site's is that within a sphere whose radius is about 0.4 of its atom's shortest bond.", "A label such as V1 counts that element's sites, in the structure's order.", "A U can give moments to a compound with one d electron that really has none, as it does the metal SrVO₃, and VO₂, whose ions really pair."], "caution": "Some of these results are doubtful; see the notes after them.", "structure": {"cell": {"a": 8.919, "b": 8.957, "c": 15.287, "beta": 124.99}, "sites": [["V", "4e", 0.0394, 0.1192, 0.1414], ["V", "4e", 0.1311, 0.5316, 0.8751], ["V", "4e", 0.242, 0.6226, 0.1395], ["V", "4e", 0.3861, 0.5238, 0.6297], ["V", "4e", 0.4764, 0.2485, 0.9978], ["O", "4e", 0.0321, 0.2, 0.6677], ["O", "4e", 0.0696, 0.4932, 0.7459], ["O", "4e", 0.0613, 0.5949, 0.1441], ["O", "4e", 0.1953, 0.5713, 0.022], ["O", "4e", 0.1511, 0.5737, 0.4713], ["O", "4e", 0.2283, 0.0919, 0.1349], ["O", "4e", 0.3015, 0.1299, 0.4397], ["O", "4e", 0.302, 0.6935, 0.6648], ["O", "4e", 0.3253, 0.666, 0.9104], ["O", "4e", 0.4273, 0.5071, 0.2415], ["O", "4e", 0.4346, 0.11, 0.0642], ["O", "4e", 0.4947, 0.1713, 0.9033]], "relaxed_in": "r²SCAN+U (U = 1 eV on V)", "starting_structure": "a calculated one from the Materials Project"}, "values": {"magnetic_order": "ferromagnetic", "kind_of_order_is_decided_in_this_method": false, "net_moment_μB_per_formula_unit": 1.0, "magnetisation_T": 0.047, "site_moments_μB": {"V1": 0.03, "V2": 0.69, "V3": 0.04, "V4": 0.04, "V5": 0.06, "O2": -0.05}, "list_of_orders": [{"order": "parallel spins", "energy_meV_per_magnetic_atom": 0}, {"order": "spins opposed in none of the V2–V2 pairs at 5.42 Å, half at 5.47 Å and none at 5.53 Å", "energy_meV_per_magnetic_atom": 0.4}, {"order": "spins opposed in none of the V2–V2 pairs at 5.42 Å, none at 5.47 Å and all at 5.53 Å", "energy_meV_per_magnetic_atom": 1.1}, {"order": "spins opposed in none of the V2–V2 pairs at 5.42 Å, half at 5.47 Å and all at 5.53 Å", "energy_meV_per_magnetic_atom": 1.1}, {"order": "spins opposed in all of the V2–V2 pairs at 5.42 Å, half at 5.47 Å and none at 5.53 Å", "energy_meV_per_magnetic_atom": 2.5}]}, "ground_state": {"method": "r²SCAN+U", "program": "dft", "energy_above_hull_meV_per_atom": 28}, "notes_on_the_results": {"notes": ["By their coarse meshes of k-points, the list's energies can be several meV off.", "The magnetic order is undecided, since the lowest states are too close to rank with confidence. One of them has opposed spins and no net moment, and the values are for another.", "This is the lowest state found from 14 collinear starts. The list's distances and energies, per magnetic atom, are from rougher runs with fewer k-points, on the structure relaxed from parallel spins. With the full k-points, and relaxed only where that promised a gain, the best other state lies 0.3 meV per magnetic atom higher. In the rougher runs, an opposed order at +2.8 meV per magnetic atom has a gap in r²SCAN+U that is 0.18 eV wider than parallel spins'. The list leaves out further states, from +1.2 up. The atoms that count as magnetic here are 1/5 of the V.", "The electrons with a U may settle in several states, and this is the lowest that a search found in this cell."]}}